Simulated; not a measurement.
{"formula": "Li2U3O7(PO4)2", "space_group": "I4_1/amd", "property": "relaxed structure and formation energy", "method": {"name": "r²SCAN", "program": "dft", "known_error": "On compounds of Pa to Cm in our tests, with or without rVV10, it missed over 50 measured formation enthalpies by 0.07 to 0.08 eV per atom and 147 volumes by 2.2% on average. Its competing phases and elements may have used any of our builds. Put on one zero, their energies agreed within 0.13 meV per atom in nine of ten, but about one magnetic run in fifty ended in another state."}, "notes": ["A learned potential took the relaxation's first steps, and DFT finished it. No distortion of lower symmetry was looked for, except any that an order of spins or orbitals brings, so the crystal may be unstable against one.", "The values with spin–orbit coupling rest on a further run, with no atom moved. All the others leave it out. With Pa to Cm we haven't tested the coupling's effect on the formation energy against measurement, and it can differ much between functionals and between programs.", "The hull is built from a list of measured and predicted phases of these elements, in the same method. Most of those were relaxed by a learned potential and then loosely by DFT, which in a few left the potential's cell as it was.", "In our tests the cohesive energies of Th to Cm missed by up to 1 eV per atom.", "A label such as U1 counts that element's sites, in the structure's order.", "The formation energy is relative to bcc Li, α-U, black P (measured enthalpies usually start from red P or else from white P, which lies higher) and O₂ molecules.", "Our list of phases has no other structure of this formula, so none was compared.", "Uranium has no stable isotope, so this crystal is radioactive.", "Where empty 5f levels set the gap, that in r²SCAN can be far narrower than a hybrid functional's, and we haven't tested it against measurement.", "With spin–orbit coupling a gap in r²SCAN is usually too narrow, so it needn't be nearer the real one than the gap without."], "caution": "Some of these results are doubtful; see the notes after them.", "values": {"formation_energy_eV_per_atom": -2.938, "energy_above_hull_meV_per_atom": 0, "cohesive_energy_eV_per_atom": 6.07, "band_gap_eV": 2.69, "gap_is_direct": true, "least_direct_gap_eV": 2.69, "density_g_per_cm3": 5.31, "volume_Å3_per_atom": 14.65, "magnetic_order": "none", "formation_energy_with_spin_orbit_eV_per_atom": -2.952, "band_gap_with_spin_orbit_eV": 2.34, "least_direct_gap_with_spin_orbit_eV": 2.34, "dimensions_of_bonding": 3, "is_polar": false, "nearest_neighbours_Å": {"P–O": 1.54, "U–O": 1.77, "Li–O": 1.86}, "neighbours": {"Li": "4 O (2 at 1.86 and 2 at 2.07 Å) [LiO₄, with angles of 73, 104 and 145°]", "U1": "6 O (2 at 1.77 and 4 at 2.35 Å, the nearest two 180° apart) [UO₆ octahedron, uneven bonds]", "U2": "7 O (2 at 1.80, 1 at 2.11 and 4 at 2.38 to 2.56 Å, the nearest two 175° apart) [distorted UO₇ pentagonal bipyramid]", "P": "4 O at 1.54 Å", "O1": "2 U at 2.11 Å (180° apart)", "O2": "1 U at 1.77 Å", "O3": "1 U at 1.80 Å and 1 Li at 1.86 Å", "O4": "1 P at 1.54 Å, 1 Li at 2.07 Å and 1 U at 2.35 Å", "O5": "1 P at 1.54 Å and 2 U at 2.38 and 2.56 Å"}, "shortest_distances_of_other_pairs_Å": {"Li–U": 3.61}, "lowest_mixture_of_other_formulas": [{"formula": "LiUO2(PO4)", "space_group": "P-1", "share_of_atoms": 0.818, "formation_energy_eV_per_atom": -2.86, "structure_is_by_analogy": true}, {"formula": "UO3", "space_group": "I4/mmm", "share_of_atoms": 0.182, "formation_energy_eV_per_atom": -3.24, "structure_is_from": "our own calculations"}], "energy_above_that_mixture_meV_per_atom": -9}, "measured": ["Measured at an unlisted temperature: a = 7.111 Å and c = 25.041 Å (Renard et al., Journal of Solid State Chemistry 182, 1377, 2009; COD 1528822). The relaxed volume is 1.8% larger. In the measured cell, the relaxed fractional coordinates put every atom within 0.09 Å of its measured place.", "Measured: volume 14.39 Å³/atom (diffraction)."], "structure": {"origin_choice": 2, "cell": {"a": 7.146, "c": 25.244}, "sites": [["Li", "8e", 0, 0.25, 0.0605], ["U", "4a", 0, 0.75, 0.125], ["U", "8e", 0, 0.25, 0.2913], ["P", "8e", 0, 0.25, 0.1634], ["O", "4b", 0, 0.25, 0.375], ["O", "8e", 0, 0.25, 0.8049], ["O", "16h", 0, 0.0016, 0.7116], ["O", "16h", 0, 0.0788, 0.1266], ["O", "16h", 0, 0.0823, 0.5481]], "relaxed_in": "r²SCAN", "before_relaxation": {"source": "a measured one from the Crystallography Open Database", "space_group": "I4_1/amd", "origin_choice": 2, "cell": {"a": 7.111, "c": 25.041}, "sites": [["Li", "8e", 0, 0.25, 0.057], ["U", "4a", 0, 0.75, 0.125], ["U", "8e", 0, 0.25, 0.2913], ["P", "8e", 0, 0.25, 0.1626], ["O", "4b", 0, 0.25, 0.375], ["O", "8e", 0, 0.25, 0.8054], ["O", "16h", 0, 0.0019, 0.7129], ["O", "16h", 0, 0.078, 0.1269], ["O", "16h", 0, 0.0826, 0.5485]]}}, "notes_on_the_results": {"notes": ["Through its 4 O, Li shares an edge with 1 P, and corners with 4 U. Through its 6 O, U1 shares corners with 4 Li and 4 P. Through its 7 O, U2 shares edges with 2 U and 1 P, and corners with 2 Li, 1 U and 2 P. Through its 4 O, P shares edges with 1 Li and 1 U, and corners with 4 U.", "The relaxed crystal is itself among the listed phases, one from the Materials Project, and the Materials Project or the COD lists a sample in its space group.", "No moments survive from a start with parallel spins.", "The band gap is direct, at a point near k = (0.33, 0.33, 0). The conduction bands are as low at the zone-boundary point k = (0.5, 0.5, 0.5), to within 0.01 eV. Here k is in the reciprocal axes of the conventional cell.", "Its band edges weren't searched for again with spin–orbit coupling, so its gap with that may be too wide."]}, "run_times": {"relaxation_and_ground_state": ["The learned potential PET-OMat, first guess at the structure, which DFT may not use (44 atoms): 11 s on 4 vCPUs (AMD EPYC).", "r²SCAN single point, 2 runs (44 atoms): 14 s (64 k-points) and 15 s (25 k-points, spin-polarised) on 16 vCPUs (AMD EPYC).", "r²SCAN single point (44 atoms, 9 k-points): 16 s on 4 vCPUs (AMD EPYC).", "r²SCAN relaxation (44 atoms, 25 k-points, 6 steps): 66 s on 16 vCPUs (AMD EPYC).", "r²SCAN single point with band energies, 2 runs (44 atoms, 25 k-points): 17 s (bands at 26 k-points) and 19 s (bands at 30 k-points) on 16 vCPUs (AMD EPYC).", "r²SCAN+SOC single point with band energies (44 atoms, 9 k-points, bands at 12 k-points): 27 s on 16 vCPUs (AMD EPYC).", "Together these used 44 vCPU-minutes."]}}